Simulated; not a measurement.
{"formula": "Sr4GaBi", "space_group": "C2/c", "property": "orbital make-up of the electronic states", "method": {"name": "r²SCAN, with Löwdin's projections of the states", "program": "our DFT code", "known_error": "In our tests on 61 crystals, our DFT code and VASP agreed within 0.05 eV on a centre and 1 point on a share nine times in ten, but another choice of orbitals often changes a share by 10 to 60% of itself, and typically moves a centre by 0.1 eV, or by 0.3 for an early metal's d and 0.7 for a metal's p."}, "notes": ["Our DFT code projects the states on free atoms' orbitals, made orthogonal by Löwdin's method, and our own script averages over energy, so counts and shares are approximate.", "A shell's centre is the mean energy of the middle 80% of its filled states, over all its element's atoms, and its marks are the means around their 10% and 90% points. Its count includes its share of the bonds, so a formally empty shell has one too.", "Energies are from the Fermi level, and states are counted down to −17 eV. A shell may have gaps between its marks, so its centre is a mean and needn't be a level. Weight in a distant band can pull a mark far out, and the centre too.", "Densities of states are of both spins, and are converged to about 5%, except beside narrow peaks and in dips. Those at the Fermi level are averaged over about 0.1 eV, so beside a steep edge they take in its tail.", "The rest of the states lies in shells that aren't named, such as most elements' outer s, or in no orbital, as between the atoms. Most metals' empty p shells aren't projected on, so their neighbours' counts and shares take in part of that weight.", "The empty d shell of Sr is projected on for the shares, and not for the counts.", "The d shell of Sr is wide enough to take in part of the neighbours' states, so its weight at the Fermi level can be too high.", "These states are calculated without spin–orbit coupling, which would split Bi 6p."], "caution": "The crystal's structure or ground state is in some doubt; see the notes after the results.", "values": {"filled_shells": {"Ga 4s": {"electrons_per_atom": 1.7, "centre_eV": -5.55, "lower_mark_eV": -6.3, "upper_mark_eV": -3.5}, "Ga 4p": {"electrons_per_atom": 3.5, "centre_eV": -0.81, "lower_mark_eV": -2.2, "upper_mark_eV": -0.3}, "Bi 6s": {"electrons_per_atom": 1.9, "centre_eV": -10.74, "lower_mark_eV": -10.8, "upper_mark_eV": -10.1}, "Bi 6p": {"electrons_per_atom": 4.9, "centre_eV": -2.26, "lower_mark_eV": -2.9, "upper_mark_eV": -1.1}}, "states_at_the_fermi_level_per_eV_per_atom": 0.2, "mean_states_per_eV_per_atom_in_ranges_from_the_fermi_level": {"−1.5 to 0 eV": 0.63, "−0.3 to 0 eV": 0.45, "0 to 0.3 eV": 0.28, "0 to 1.5 eV": 0.82}, "shares_at_the_fermi_level_percent": {"Sr 4d": 55, "Ga 4p": 25, "Bi 6p": 4, "Ga 4s": 2, "Bi 6s": 1, "the rest": 14}, "states_at_the_fermi_level_per_eV_per_atom_of_its_element": {"Sr 4d": 0.17, "Ga 4s": 0.024, "Ga 4p": 0.3, "Bi 6s": 0.012, "Bi 6p": 0.046}}, "structure": {"cell": {"a": 10.421, "b": 14.965, "c": 7.292, "beta": 121.7}, "sites": [["Sr", "8f", 0.1181, 0.1742, 0.09], ["Sr", "8f", 0.2081, 0.4401, 0.2813], ["Ga", "4e", 0, 0.0007, 0.25], ["Bi", "4e", 0, 0.6351, 0.25]], "relaxed_in": "r²SCAN", "starting_structure": "a calculated one from the Alexandria database"}, "ground_state": {"method": "r²SCAN", "program": "our DFT code", "energy_above_hull_meV_per_atom": 51, "magnetic_order": "ferromagnetic", "kind_of_order_is_decided_in_this_method": false}, "notes_on_the_results": {"notes": ["Within 1.5 eV of the Fermi level the density of states, per eV and atom and averaged over about 0.1 eV, is highest (1.17) at +1.35 eV. Within 1.5 eV of the Fermi level it is lowest (0.20) at the Fermi level.", "The remaining notes are on the crystal's structure and ground state.", "The magnetic order is undecided, since a rougher run with opposed spins, which are slight within the atomic spheres, ended near or below parallel spins and wasn't followed up. DFT often gives a metal weak moments that the real one lacks, so this one's may not be real."]}, "run_times": {"this_property": ["Our DFT code, r²SCAN single point with density of states, 2 runs (12 atoms, 6×6×6 k-mesh, 10×10×10 k-mesh for the density of states, spin-polarised): 6.0 to 6.5 min each on 16 vCPUs (Intel Xeon).", "Of these, the runs added for the analysis of the shells (methods run: r²SCAN) used 1.7 vCPU-hours.", "Of these, the runs added for the analysis of the Fermi level (methods run: r²SCAN) used 97 vCPU-minutes.", "A calculation may also rest on runs that weren't added for it."]}}